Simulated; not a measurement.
{"formula": "BaPd2SnAs", "space_group": "P4/nmm", "property": "plasma frequency and Fermi velocity", "method": {"name": "r²SCAN", "program": "The DFT code and BoltzTraP2 26.3.1", "known_error": "In our tests on 28 metals, its plasma frequencies missed the measured ones by 13% in the median and were mostly too high, most of all in the magnets Fe and FeSn, at 1.7 and 2.6 times the measured."}, "notes": ["BoltzTraP2 interpolated the bands from 594 irreducible k-points. The sums over the Fermi surface are at 300 K, without spin–orbit coupling. The plasma frequency is Drude's, unscreened. All electrons are taken to have one mean free path λ, which isn't calculated. Correlations that make electrons heavier are left out."], "structure": {"origin_choice": 2, "cell": {"a": 4.565, "c": 10.797}, "sites": [["Ba", "2c", 0.25, 0.25, 0.2326], ["Pd", "2a", 0.75, 0.25, 0], ["Pd", "2c", 0.25, 0.25, 0.6413], ["Sn", "2b", 0.75, 0.25, 0.5], ["As", "2c", 0.25, 0.25, 0.8817]], "relaxed_in": "r²SCAN", "starting_structure": "a calculated one from the Open Quantum Materials Database"}, "values": {"plasma_frequency_eV": 4.47, "rms_fermi_velocity_1e5_m_per_s": 5.67, "resistivity_times_mean_free_path_1e-16_ohm_m2": 14.6, "lowest_plasma_frequency_eV": 3.42, "highest_plasma_frequency_eV": 4.92, "resistivity_times_mean_free_path_along_best_axis_1e-16_ohm_m2": 12.4, "resistivity_times_mean_free_path_along_worst_axis_1e-16_ohm_m2": 23.0}, "ground_state": {"method": "r²SCAN", "program": "dft", "energy_above_hull_meV_per_atom": 43, "magnetic_order": "none"}, "notes_on_the_results": {"notes": ["The plasma frequency is 4.92 eV in the ab plane and 3.42 along c, with a root mean square of 4.47. On their own k-mesh, these sums have 0.54 states per eV and atom at the Fermi level.", "The resistivity times λ is 12.4 × 10⁻¹⁶ Ω m² in the ab plane and 23.0 along c, with a harmonic mean of 14.6."]}, "run_times": {"this_property": ["r²SCAN single point with band energies (10 atoms, 196 k-points, bands at 40 k-points): 16 s on 4 vCPUs (AMD EPYC).", "r²SCAN single point with band energies, 6 runs (10 atoms, 196 k-points): from 12 s (bands at 228 k-points) to 30 s (bands at 320 k-points) on 16 vCPUs (AMD EPYC), summing to 2.0 min.", "BoltzTraP2, band interpolation and Boltzmann transport, 4 runs (10 atoms, 7 bands): from 6 s (105 irreducible k-points) to 9 s (594 irreducible k-points) on 4 vCPUs (AMD EPYC), summing to 28 s.", "Together these used 36 vCPU-minutes."]}}